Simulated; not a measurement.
{"formula": "Na2CoS2", "space_group": "Ibam", "property": "band gap", "method": {"name": "HSE06, without phonons or spin–orbit coupling", "program": "dft", "known_error": "In our tests on 44 magnetic insulators of 3d metals, HSE06 missed the measured gap, mostly an edge of absorption, by 0.7 eV on average, and was usually too wide."}, "notes": ["HSE06 can open a false gap in a magnetic chalcogenide, pnictide or intermetallic compound of V, Cr, Fe, Co or Ni that is really a metal, or make a real gap far too wide: in one of our tests three times the measured one.", "Excitations within a partly filled d shell can absorb light far below this gap.", "Coordinates of k are in the reciprocal axes of the conventional cell.", "The remaining notes are on the crystal's structure and ground state.", "r²SCAN can choose the wrong magnetic order, or give one to a crystal that really has none."], "values": {"band_gap_eV": 3.2, "gap_type": "indirect", "valence_top_at": "zone-boundary point k = (0.5, 0, 0.5)", "conduction_bottom_at": "zone-boundary point k = (0, 1, 0)", "least_direct_gap_eV": 3.46, "least_direct_gap_at": "zone-boundary point k = (0.5, 0.5, 0.5)"}, "structure": {"cell": {"a": 6.284, "b": 11.207, "c": 5.743}, "sites": [["Na", "8j", 0.1557, 0.3563, 0], ["Co", "4a", 0, 0, 0.25], ["S", "8j", 0.2079, 0.1096, 0]], "relaxed_in": "r²SCAN", "starting_structure": "a calculated one from the Materials Project"}, "ground_state": {"method": "r²SCAN", "program": "dft", "energy_above_hull_meV_per_atom": 1, "band_gap_eV": 1.35, "magnetic_order": "antiferromagnetic"}, "run_times": {"this_property": ["HSE06 single point with band energies (10 atoms, 32 k-points, bands at 8 k-points, spin-polarised): 48 s on 16 vCPUs (AMD EPYC)."]}}